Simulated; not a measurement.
{"step": "SiH3CH3* → CH3* + SiH3*", "face": "CsCl-type RuSi(110)", "about": "Part of a network of reactions for the thermal atomic layer deposition of RuSi on itself. The slab was cut from the crystal at rev-vdW-DF2's lattice (a = 2.931 Å), and is 6.3 Å thick, with its lowest 50% of atoms held and Ru and Si outermost. In rev-vdW-DF2 it had the lowest surface energy of 8 endings of 5 low-index faces that aren't polar, each in its smallest cell, at chemical potentials midway between those of the film's equilibria with its two neighbouring solids. In rev-vdW-DF2's tests of this slab with Cl, CO and an adatom, a finer k-mesh than the energies' moved an energy of adsorption by up to 0.03 eV (1.5%), a wider cell (where the site was the same) by 0.02 eV (1.1%), and more held layers by 0.04 eV (2.2%), where the percentages are of those energies' mean size. The film is taken to be this form of the crystal, though it may grow in another, or be amorphous.", "method": "Plane-wave PAW DFT in our DFT code. rev-vdW-DF2 made the structures and vibrations, from starts that learned potentials proposed, and r²SCAN+rVV10, optB88-vdW and RPBE are single points on those structures. optB88-vdW is close kin to rev-vdW-DF2, so their agreement shows little, and RPBE has no dispersion, so it binds large fragments too weakly. A star marks what is adsorbed. Each fragment is alone in its cell on a clean face, where a film that grows is crowded and rough. Energies are electronic, with no zero-point energy unless they say so. The slab is Ru32Si32, with its lowest 32 atoms held, in a cell of 0.97 nm² by 22.5 Å, with a dipole correction. Its k-mesh is 2×2 shifted for structures and 3×3 for energies, which are extrapolated from a Gaussian smearing of 0.2 eV. Each energy had a search for lower electronic states. rev-vdW-DF2's also tested for a magnet, and the other methods have spin only where it found one. Wavenumbers are with the slab held still, so by the reduced mass the stretch of a bond to one of its atoms is too low, by up to about half where that atom is much the lighter. Reactants and products are each at their lowest found, and apart, from runs that aren't among those timed here. For a metal complex that any cycle doses, a whole silane, H2, O2, O3 and N2O, that is only among the forms in which it lands from the gas. Free molecules and solids were relaxed in rev-vdW-DF2 too, in cells and meshes of their own, and each method has one cutoff for them and the slab. Atoms count as bonded within 1.22 times the sum of their covalent radii plus 0.1 Å, and hollows of different stacking aren't told apart.", "search": "The learned potential PET-MAD began 18 scans and 40 guesses with the bonds half made, and refined the lowest, which it also tried at 24 other places. Another learned potential climbed from 32 copies of the lowest tops. DFT tried 3 of the lowest paths, and a lower one may exist. Moves between sites and conformers are taken to be faster than the step. One calculator jumped between all these structures, which is the likely cause of any warning on its trajectory's energy.", "known_errors": ["Against 15 barriers of small molecules on Ru, Rh, Ir and NiAl, derived from measurements (three are those of functionals that match molecular beams, one of them RPBE), the mean absolute error was 0.41 eV (46% of the mean size) in rev-vdW-DF2, 0.50 (55%) in r²SCAN+rVV10, 0.35 (39%) in optB88-vdW and 0.16 (18%) in RPBE. On average rev-vdW-DF2 put the 7 from the gas 0.56 eV (77%) too low, the 5 splittings on the surface 0.29 eV (31%) too low and the 3 recombinations 0.28 eV (22%) too high. In rev-vdW-DF2, 29 differences between them of over 0.2 eV (0.87 on average) were 58% off, and 86% had the right sign. So rev-vdW-DF2 missed our pass mark (0.2 eV and 25%, with differences under 50% off and 85% right in sign). RPBE met it. Trends between faces are barely tested. No measured case had a halogen, a precursor or a large ligand, or was on Mo or a silicide.", "A random 162 steps were searched again on PET-MAD alone, about three times as hard and from another seed. In rev-vdW-DF2 its top was over 0.1 eV lower (about 14% of a typical barrier) in 24, and that much higher in 11. Only 10 of the lower ones were converged saddles that lead to the products, and those were at most 0.5 eV lower.", "As a test of the program alone, VASP made r²SCAN+rVV10 single points on the same structures for 1099 steps of smaller fragments without spin. Its barriers differed from our DFT code's by a mean 0.004 eV (0.6% of their mean size), and by at most 0.03."], "outcome": "The top is a saddle that was converged on DFT's forces, with a negative curvature along its mode. DFT relaxations from its two sides gave the structures before and after it. Those could stop at 0.05 eV/Å, so either may be a shelf and no true minimum.", "top_above_the_reactants_eV": {"rev-vdW-DF2": 1.39, "r²SCAN+rVV10": 1.45, "optB88-vdW": 1.36, "RPBE": 1.49, "range": "0.13 eV, 9% of their mean size (0.09 eV without RPBE)"}, "top_above_the_free_molecule_eV": {"rev-vdW-DF2": -0.26, "r²SCAN+rVV10": -0.41, "optB88-vdW": -0.11, "RPBE": 0.6, "range": "1.01 eV, 293% of their mean size (0.30 eV without RPBE)", "signs": "differ, but only by RPBE's"}, "reaction_energy_eV": {"rev-vdW-DF2": 0.69, "r²SCAN+rVV10": 0.81, "optB88-vdW": 0.63, "RPBE": 0.78, "range": "0.18 eV, 25% of their mean size (0.18 eV without RPBE)", "signs": "agree"}, "rates": {"about": "By transition-state theory, at kT/h over the highest in free energy of the top and the two sides, with no tunnelling, diffusion or count of equivalent paths. Where two fragments meet, a constant is per site, and is to be multiplied by both coverages. The adsorbate's atoms vibrate harmonically on a rigid slab, with imaginary modes and those under 50 cm⁻¹ raised to that, which understates the entropy of what is loosely bound.", "°C": [200, 300, 400], "forward": {"rev-vdW-DF2_zero_point_change_to_the_top_eV": -0.06, "rev-vdW-DF2_prefactor_over_the_top_at_300_°C_per_s": "2.3e+12", "log10_rate_constant_per_s": {"rev-vdW-DF2": [-1.9, 0.6, 2.4], "r²SCAN+rVV10": [-2.5, 0.1, 2.0], "optB88-vdW": [-1.5, 0.9, 2.7], "RPBE": [-2.9, -0.2, 1.7], "range": [1.4, 1.1, 1.0], "range_without_RPBE": [1.0, 0.8, 0.7]}}, "backward": {"rev-vdW-DF2_zero_point_change_to_the_top_eV": -0.05, "rev-vdW-DF2_prefactor_over_the_top_at_300_°C_per_s": "7.5e+11", "log10_rate_constant_per_s": {"rev-vdW-DF2": [4.9, 6.1, 7.0], "r²SCAN+rVV10": [5.6, 6.7, 7.5], "optB88-vdW": [4.7, 6.0, 6.9], "RPBE": [4.8, 6.1, 7.0], "range": [0.9, 0.7, 0.6], "range_without_RPBE": [0.9, 0.7, 0.6]}}, "from_the_gas": {"about": "Of an ideal gas that is trapped at every collision, and then either leaves or takes this step, on 15 sites a nm².", "collisions_per_site_and_s_at_10_Pa": [12000.0, 11000.0, 10000.0], "log10_chance_per_collision": {"rev-vdW-DF2": [-1.1, -1.5, -1.8], "r²SCAN+rVV10": [-0.1, -0.4, -0.8], "optB88-vdW": [-2.7, -2.9, -2.9], "RPBE": [-10.3, -9.1, -8.3], "range": [10.2, 8.7, 7.5], "range_without_RPBE": [2.6, 2.5, 2.1]}}}, "in_rev-vdW-DF2": {"apart": {"SiH3CH3*": "Si to 2 Ru; H to 1 Ru (×2)", "CH3*": "C to 1 Ru", "SiH3*": "Si to 2 Ru; H to 1 Ru"}, "along_the_path": {"before": {"eV_against_the_top_on_the_structures_mesh": -1.46, "parting_C1–Si5_Å": 1.88, "bonded": "Si to 2 Ru; H to 1 Ru (×2)"}, "top": {"eV_against_the_top_on_the_structures_mesh": 0.0, "parting_C1–Si5_Å": 2.34, "bonded": "C to 1 Si; Si to 2 Ru and 1 Si; H to 1 Ru (×2)"}, "after": {"eV_against_the_top_on_the_structures_mesh": -0.41, "parting_C1–Si5_Å": 3.35, "bonded": "C to 1 Si; Si to 2 Ru and 1 Si; H to 1 Ru (×2)"}}, "at_the_top": {"bonds_to_the_slab_Å": {"C1–Si(s)": [2.09], "Si5–Ru(s)": [2.3, 2.32], "Si5–Si(s)": [2.5], "H6–Ru(s)": [1.67], "H7–Ru(s)": [1.67]}, "own_bonds_Å": {"C1–H2": 1.1, "C1–H3": 1.1, "C1–H4": 1.1, "C1–Si5": 2.34, "Si5–H6": 1.87, "Si5–H8": 1.48}, "bader_charge_e": -0.05, "bader_charges_e": {"C1": -0.71, "H2": 0.07, "H3": 0.03, "H4": 0.03, "Si5": 1.62, "H6": -0.25, "H7": -0.23, "H8": -0.61}, "work_function_eV": {"clean": 5.14, "with_it": 4.29}, "d_band_centre_of_the_bonded_atoms_when_clean_eV": -1.33, "largest_move_of_a_slab_atom_Å": 0.74, "wavenumbers_cm-1": "182i 127 141 165 255 356 372 386 405 489 625 658 708 720 757 1203 1368 1397 1766 1777 2182 2916 2988 3007", "structure_Å": "C1 0.00 0.00 2.76; H2 0.85 -0.70 2.79; H3 -0.82 -0.53 3.27; H4 0.31 0.89 3.33; Si5 -1.75 1.22 1.81; H6 -2.93 -0.22 1.67; H7 -0.89 2.92 1.62; H8 -2.15 1.56 3.19; Si(s) 0.17 0.10 0.68; Ru(s) -0.86 2.39 0.03; Ru(s) -2.77 0.13 0.04"}}, "doubts": ["Some of these results are doubtful; see the notes after them."], "notes_on_the_results": {"doubts": ["On PET-MAD the molecule broke as it landed in 20 of 40 tries, so it probably also has a faster way to split than this one."]}, "run_times": ["a search for a fragment's poses with the learned potential PET-MAD (72 atoms): 350 s on 16 vCPUs (AMD EPYC).", "a search for a step's saddles with the learned potential PET-MAD (72 atoms): 1,031 s on 16 vCPUs (AMD EPYC).", "rev-vdW-DF2 search for a saddle and its ends in our DFT code, with the learned potential PET-MAD choosing the steps (72 atoms): 818 s on 16 vCPUs (AMD EPYC).", "rev-vdW-DF2 relaxation of a slab in our DFT code (64 atoms): 22 s on 16 vCPUs (AMD EPYC).", "rev-vdW-DF2 single point on a slab in our DFT code, with a search for lower electronic states, 3 runs (64 to 72 atoms): 13 to 248 s each on 16 vCPUs (AMD EPYC).", "r²SCAN+rVV10 single point on a slab in our DFT code, with a search for lower electronic states, 2 runs (64 to 72 atoms): 57 to 143 s each on 16 vCPUs (AMD EPYC).", "optB88-vdW single point on a slab in our DFT code, with a search for lower electronic states, 2 runs (64 to 72 atoms): 25 to 43 s each on 16 vCPUs (AMD EPYC).", "RPBE single point on a slab in our DFT code, with a search for lower electronic states, 2 runs (64 to 72 atoms): 15 to 28 s each on 16 vCPUs (AMD EPYC).", "searches for saddles and their ends with a learned potential, and not DFT (72 atoms): 26 s on one shared H100.", "rev-vdW-DF2 force constants of an adsorbate by finite differences in our DFT code, 2 runs (72 atoms): 252 to 345 s each on 16 vCPUs (AMD EPYC)."]}